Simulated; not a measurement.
{"material": "amorphous SiO₂/largely crystalline HfO₂ with an oxide layer of 50% Al and 50% Ca, at 3.6×10¹⁴ cations/cm²", "family": "thinner and thicker dipole layers between amorphous silica and largely crystalline hafnia", "design": {"dopant": "Al", "codopant": "Ca", "share": 50, "cations": 4}, "added_cations_1e14_per_cm2": {"Al": 1.81, "Ca": 1.81}, "method": "Learned potentials made this structure. NEP89 quenched the two films, and PET-MAD relaxed them, and then, with every mass set to 25 u, melted the middle of the stack at 5000 K, held it at 3200 K for 4.5 ps, cooled it to 1400 K in 9 ps and then to 100 K, and relaxed it. r²SCAN at 500 eV (PAW, Γ point, dipole correction) then relaxed it for up to 12 steps, towards 0.12 eV/Å. Atoms tagged 0 stayed where the potentials put them, and those tagged 2 moved as one body. The undoped stacks' and crystalline oxides' values were calculated beforehand in the DFT code, with the same PAW files. A threshold shift is the vacuum step of a blank, which is the same stack with a layer of HfO₂, less this stack's. The blank's layer has as many cations as this one. What HSE06 adds to the blank is taken from a blank with eight. No cell was tested for whether bonds still join the silica to the hafnia.", "check_against_measurements": "At this dose the method failed its check. With La, Al and Y, mean shifts from the blank were 0.165 V off, where predicting no shift gives 0.166, though the three came out in the measured order. From the stack with no layer, which wasn't the check's zero, they were 0.05 V off. The measured values were interpolated or scaled from other doses, and the other elements and quantities are unchecked at this one. Measured with Al alone, in other stacks: +40 mV for each 10¹⁴/cm² (Suarez-Segovia et al., IEEE Electron Device Letters), and +0.12 V for 0.56 nm of its oxide (Zheng et al., IEEE Transactions on Electron Devices, 2022). No measured shift was compared for Ca.", "limits": "There is no silicon channel, gate metal or fixed charge, and the layer was put at the interface by hand. The potentials have no explicit long-range electrostatics. PET-MAD's energies favour large dipoles more than r²SCAN's do, so it probably exaggerates differences between layers. The slab's free faces can set its gap. The melt's height is fixed by an assumed volume for each oxide, which the added thickness mostly repeats.", "note": "This is one small glass. Its step scatters from glass to glass by 0.6 to 1.2 V, depending on the layer, so only the mean of many is a prediction. A state's shares are as the DFT code divides it among the atoms, and another division would give other shares.", "zero_of_the_shifts": "The blank only adds HfO₂ to HfO₂, which should shift nothing, yet its vacuum step lies 0.21 ± 0.05 V from that of the stack with no layer, for an unknown cause. So the zero of these shifts is unsure by about that much, and those from the blank were mostly more negative than the measured ones.", "threshold_shift_of_all_cells_V": {"mean": -0.305, "standard_error": 0.076, "cells": 128, "mean_from_the_stack_with_no_layer": -0.091}, "r2SCAN": {"vacuum_step_hafnia_less_silica_eV": 0.586, "slab_gap_eV": 3.307, "highest_filled_state_shares": {"O": 0.96, "Si": 0.0, "Hf": 0.04, "Ca": 0.0, "Al": 0.0}, "lowest_empty_state_shares": {"O": 0.62, "Si": 0.36, "Hf": 0.0, "Ca": 0.02, "Al": 0.0}, "threshold_shift_V": -2.578, "largest_force_left_eV_per_angstrom": 1.2, "dopants": {"Al": {"effective_coordination_number": 4.39, "oxygen_bond_angstrom": 1.814, "share_of_its_oxygens_on_Si": 0.75, "share_of_its_oxygens_on_Hf": 0.5}, "Ca": {"effective_coordination_number": 3.9, "oxygen_bond_angstrom": 2.283, "share_of_its_oxygens_on_Si": 1.0, "share_of_its_oxygens_on_Hf": 0.5}}, "Si_O_Si_bridges": 37, "oxygens_on_one_Si": 21, "O_O_bonds": 0}, "structure_from_the_learned_potentials": {"cell_angstrom": [10.5, 10.5, 28.0], "elements": "O O O Si O Si O Si O O O Si Si O Si O Si O O Si O O O Si Si O O O Si Si O Si O Si O Si O Si O Si O O Si O Si O O O O Si O O O O O O O O O O Si O Si O Si O O O O O Si O Hf Hf O Hf O O O O O O Hf O Hf Hf O Hf O Hf O O O O O Hf Hf Hf O O Hf O Hf O O O O Hf Hf O O O Hf O O O Hf O O Hf O O O Hf O O O O O O Hf O Hf O O O Hf O O Hf O O Hf O O O Ca Ca Al O O O Al", "tags": "111010011010001111101001000000111001010101100100101101010011110010001110222112122122121111221112111212121121212122121122212221212111212212121221111111111", "positions_angstrom": [[2.802, 5.871, 10.217], [5.855, 3.025, 13.744], [4.332, 0.283, 9.954], [3.048, 6.274, 8.701], [6.143, 6.279, 10.22], [3.704, 4.766, 6.236], [3.866, 1.414, 7.746], [5.267, 4.567, 13.451], [1.48, 9.426, 10.447], [5.513, 8.206, 5.621], [9.188, 0.167, 14.65], [8.765, 9.824, 6.554], [5.03, 0.634, 8.563], [2.208, 0.648, 5.797], [2.272, 0.95, 15.222], [5.877, 0.333, 11.958], [5.668, 7.457, 9.24], [8.674, 4.496, 14.445], [8.41, 1.474, 10.138], [8.962, 6.721, 6.745], [4.45, 8.603, 15.07], [8.94, 5.704, 8.025], [10.147, 10.12, 5.71], [9.735, 4.987, 15.663], [7.987, 1.631, 8.54], [7.657, 6.452, 5.774], [0.04, 3.918, 9.182], [5.44, 9.821, 7.672], [5.764, 9.775, 6.065], [8.961, 4.293, 8.821], [3.687, 0.824, 14.519], [5.039, 9.752, 11.067], [1.131, 1.486, 9.399], [3.611, 1.467, 6.146], [2.461, 5.691, 5.633], [3.481, 9.006, 16.293], [8.666, 0.412, 7.744], [9.171, 1.555, 11.632], [1.766, 6.825, 7.88], [1.302, 10.406, 9.294], [6.324, 6.992, 7.819], [7.971, 4.38, 10.068], [2.695, 4.92, 11.571], [6.371, 1.542, 8.613], [6.106, 6.777, 6.213], [10.355, 2.625, 11.442], [8.414, 3.063, 7.891], [5.112, 5.533, 5.81], [4.049, 9.101, 12.129], [1.471, 6.856, 6.271], [5.983, 8.811, 10.102], [9.878, 0.178, 12.125], [4.819, 0.511, 5.469], [8.362, 6.335, 11.882], [8.879, 8.308, 7.15], [6.564, 4.547, 12.1], [3.632, 4.993, 7.856], [3.628, 3.132, 5.824], [4.153, 4.5, 12.196], [1.817, 5.798, 12.521], [10.405, 10.342, 13.642], [4.488, 7.635, 18.869], [1.202, 9.896, 6.216], [1.726, 8.403, 5.736], [7.284, 5.51, 11.044], [1.096, 9.805, 7.82], [4.09, 7.516, 8.9], [7.354, 10.024, 5.737], [8.121, 2.087, 12.704], [2.185, 3.509, 10.839], [0.836, 2.931, 10.214], [10.402, 6.494, 6.003], [4.017, 9.312, 22.097], [9.274, 9.307, 22.109], [5.164, 0.558, 22.531], [0.982, 9.42, 17.868], [1.213, 3.525, 18.74], [0.237, 2.306, 20.712], [0.346, 8.769, 13.751], [5.489, 5.81, 20.712], [5.16, 4.061, 22.526], [4.342, 9.844, 17.348], [4.013, 5.808, 22.096], [8.02, 2.307, 20.526], [5.285, 10.241, 13.852], [1.355, 0.558, 20.994], [3.371, 4.724, 17.806], [6.42, 7.58, 15.197], [2.093, 2.018, 16.421], [7.609, 5.708, 18.298], [0.24, 9.308, 20.714], [8.015, 5.81, 20.525], [9.971, 0.324, 17.862], [8.682, 3.606, 18.431], [4.288, 4.678, 14.806], [1.349, 7.557, 20.99], [4.954, 4.429, 16.602], [2.842, 2.387, 18.291], [7.062, 7.539, 18.931], [2.723, 0.563, 22.469], [7.511, 2.414, 14.708], [10.417, 7.553, 22.524], [2.989, 6.565, 18.469], [5.159, 7.559, 22.527], [8.944, 5.748, 16.884], [4.77, 2.503, 17.68], [7.978, 0.559, 22.487], [5.834, 9.109, 18.441], [4.014, 2.308, 22.098], [1.825, 0.609, 18.759], [2.762, 5.805, 20.507], [1.104, 0.86, 14.087], [1.351, 4.056, 20.991], [2.768, 9.319, 20.509], [6.709, 3.464, 16.282], [5.495, 9.311, 20.717], [6.878, 2.431, 18.1], [6.32, 4.244, 18.87], [2.72, 4.06, 22.465], [9.271, 2.304, 22.108], [0.234, 5.806, 20.708], [10.071, 8.729, 16.473], [7.974, 7.559, 22.482], [6.605, 4.059, 21.008], [10.416, 4.055, 22.526], [8.411, 7.247, 14.637], [2.767, 2.306, 20.508], [6.53, 8.746, 13.681], [2.72, 7.56, 22.459], [8.313, 1.713, 16.708], [8.56, 10.218, 16.452], [10.35, 3.572, 16.133], [9.269, 5.805, 22.108], [6.999, 8.935, 16.7], [7.973, 4.058, 22.482], [8.023, 9.316, 20.526], [10.164, 2.567, 17.789], [10.421, 0.556, 22.529], [1.268, 7.67, 18.898], [6.609, 0.56, 21.011], [6.61, 0.687, 15.013], [5.494, 2.309, 20.718], [6.604, 7.56, 21.009], [6.243, 5.904, 13.97], [2.645, 7.748, 16.83], [0.272, 6.093, 15.117], [6.215, 2.471, 11.458], [1.995, 7.958, 12.146], [8.024, 5.88, 13.539], [6.064, 6.126, 16.829], [6.613, 0.493, 18.8], [2.117, 9.971, 16.06], [10.108, 7.685, 15.014]]}, "structure_after_r2SCAN": {"cell_angstrom": [10.5, 10.5, 28.0], "elements": "O O O Si O Si O Si O O O Si Si O Si O Si O O Si O O O Si Si O O O Si Si O Si O Si O Si O Si O Si O O Si O Si O O O O Si O O O O O O O O O O Si O Si O Si O O O O O Si O Hf Hf O Hf O O O O O O Hf O Hf Hf O Hf O Hf O O O O O Hf Hf Hf O O Hf O Hf O O O O Hf Hf O O O Hf O O O Hf O O Hf O O O Hf O O O O O O Hf O Hf O O O Hf O O Hf O O Hf O O O Ca Ca Al O O O Al", "tags": "111010011010001111101001000000111001010101100100101101010011110010001110222112122122121111221112111212121121212122121122212221212111212212121221111111111", "positions_angstrom": [[2.864, 5.739, 10.187], [5.47, 2.809, 13.747], [4.354, 0.277, 9.961], [3.048, 6.274, 8.701], [6.078, 6.166, 10.184], [3.704, 4.766, 6.236], [3.866, 1.414, 7.746], [4.662, 4.23, 13.72], [1.264, 9.345, 10.458], [5.513, 8.206, 5.621], [8.727, 0.043, 14.667], [8.765, 9.824, 6.554], [5.03, 0.634, 8.563], [2.208, 0.648, 5.797], [1.791, 0.607, 15.259], [5.664, 0.193, 12.106], [5.662, 7.404, 9.26], [8.089, 4.193, 14.544], [8.328, 1.433, 10.131], [8.962, 6.721, 6.745], [3.851, 8.234, 14.995], [8.94, 5.704, 8.025], [10.147, 10.12, 5.71], [9.156, 4.682, 15.75], [7.987, 1.631, 8.54], [7.657, 6.452, 5.774], [0.04, 3.918, 9.182], [5.44, 9.821, 7.672], [5.764, 9.775, 6.065], [8.961, 4.293, 8.821], [3.221, 0.468, 14.578], [4.934, 9.672, 11.078], [0.969, 1.429, 9.437], [3.611, 1.467, 6.146], [2.461, 5.691, 5.633], [2.864, 8.583, 16.229], [8.666, 0.412, 7.744], [8.941, 1.49, 11.681], [1.766, 6.825, 7.88], [1.135, 10.353, 9.325], [6.324, 6.992, 7.819], [8.013, 4.402, 10.07], [2.541, 4.852, 11.544], [6.371, 1.542, 8.613], [6.106, 6.777, 6.213], [10.169, 2.533, 11.482], [8.414, 3.063, 7.891], [5.112, 5.533, 5.81], [3.818, 9.003, 12.003], [1.471, 6.856, 6.271], [5.938, 8.746, 10.155], [9.525, 0.042, 12.124], [4.819, 0.511, 5.469], [8.125, 6.282, 12.028], [8.879, 8.308, 7.15], [6.569, 4.409, 12.1], [3.632, 4.993, 7.856], [3.628, 3.132, 5.824], [3.894, 4.278, 12.299], [1.623, 5.791, 12.4], [9.914, 10.114, 13.657], [3.771, 7.263, 18.861], [1.202, 9.896, 6.216], [1.726, 8.403, 5.736], [7.215, 5.42, 11.057], [1.096, 9.805, 7.82], [4.09, 7.516, 8.9], [7.354, 10.024, 5.737], [7.848, 1.972, 12.736], [2.013, 3.431, 10.877], [0.667, 2.859, 10.267], [10.402, 6.494, 6.003], [3.238, 8.955, 22.095], [8.495, 8.95, 22.108], [4.385, 0.202, 22.529], [0.309, 9.105, 17.834], [0.518, 3.224, 18.77], [-0.541, 1.95, 20.711], [-0.23, 8.518, 13.736], [4.711, 5.454, 20.71], [4.381, 3.704, 22.525], [3.717, 9.408, 17.301], [3.234, 5.451, 22.095], [7.241, 1.95, 20.524], [4.856, 9.959, 13.882], [0.576, 0.202, 20.993], [2.704, 4.347, 17.882], [5.886, 7.225, 15.25], [1.562, 1.688, 16.425], [7.005, 5.356, 18.347], [-0.538, 8.951, 20.712], [7.236, 5.453, 20.524], [9.247, -0.096, 17.904], [8.022, 3.267, 18.506], [3.684, 4.271, 14.984], [0.571, 7.2, 20.989], [4.381, 4.068, 16.808], [2.173, 2.104, 18.323], [6.347, 7.163, 18.943], [1.945, 0.206, 22.468], [7.111, 2.146, 14.802], [9.638, 7.196, 22.523], [2.259, 6.22, 18.469], [4.381, 7.202, 22.526], [8.399, 5.439, 16.984], [4.129, 2.144, 17.769], [7.199, 0.202, 22.486], [5.176, 8.74, 18.454], [3.236, 1.951, 22.097], [1.072, 0.322, 18.727], [1.984, 5.448, 20.506], [0.687, 0.545, 14.068], [0.572, 3.7, 20.99], [1.99, 8.962, 20.508], [6.081, 3.062, 16.316], [4.716, 8.954, 20.716], [6.242, 2.046, 18.163], [5.632, 3.913, 18.84], [1.942, 3.703, 22.464], [8.493, 1.947, 22.107], [-0.544, 5.449, 20.707], [9.465, 8.431, 16.372], [7.196, 7.202, 22.481], [5.826, 3.702, 21.006], [9.638, 3.698, 22.525], [7.824, 6.854, 14.675], [1.989, 1.949, 20.507], [6.034, 8.431, 13.754], [1.942, 7.204, 22.458], [7.708, 1.364, 16.801], [7.93, 9.89, 16.375], [9.676, 3.218, 16.23], [8.49, 5.448, 22.106], [6.388, 8.599, 16.725], [7.195, 3.701, 22.48], [7.245, 8.959, 20.525], [9.491, 2.189, 17.901], [9.642, 0.199, 22.528], [0.559, 7.353, 18.862], [5.831, 0.203, 21.01], [6.185, 0.38, 15.044], [4.715, 1.952, 20.717], [5.826, 7.203, 21.007], [5.66, 5.561, 14.034], [2.031, 7.315, 16.748], [-0.303, 5.758, 15.146], [5.909, 2.39, 11.562], [1.718, 7.954, 12.246], [7.438, 5.491, 13.488], [5.507, 5.766, 16.844], [5.868, 0.142, 18.832], [1.535, 9.613, 16.042], [9.525, 7.352, 14.94]]}, "run_times": ["melt and quench of 2 cells with the learned potential PET-MAD, 64 runs (153 atoms): 3,004 to 7,152 s each on 4 vCPUs (AMD EPYC).", "r²SCAN relaxation, 128 runs (153 atoms): 80 to 699 s each on 16 vCPUs (AMD EPYC, Intel Xeon).", "HSE06 single point, 4 runs (153 atoms): 375 to 753 s each on 16 vCPUs (AMD EPYC, Intel Xeon)."]}